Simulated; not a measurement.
{"formula": "CaCr(CO3)2", "space_group": "P-1", "property": "dielectric response", "method": {"name": "r²SCAN+U (U = 1 eV on Cr) finite displacements for the vibrations and the Born charges, by forces and Berry phases, and HSE06 perturbation theory for the electronic permittivity, at 0 K, in its magnetic order", "program": "dft", "known_error": "In our tests of this method on magnetic insulators in which HSE06 gave a value, most of them with a U, the electronic permittivity was typically 5% from the measured one (12 crystals, whose mean errors reached 10%), and the static one typically 7% (15, many measured at room temperature, whose mean errors reached 21%)."}, "notes": ["Perturbation theory here doesn't take r²SCAN with spin, so the electronic permittivity is HSE06's, on the same structure.", "The indices and the reflectance, at normal incidence, hold well below the gap and above the vibrations, and the polarisability is by Clausius and Mossotti's relation. A single permittivity is a mean over directions, and the single index and the reflectance follow from the mean electronic permittivity. The principal indices are listed lowest first, and the birefringence is their spread.", "Tensors have x along a and y in the plane of a and b, and a Born tensor is that of the atom at its site's listed position, with a row for each direction of the field. An element's sites are numbered in the structure's order.", "The listed frequencies are harmonic, at Γ and transverse, with each degenerate set given once. Stability away from Γ wasn't calculated.", "The remaining notes are on the crystal's structure and ground state.", "In our tests on oxides, the gap in r²SCAN with a U missed measured ones by 0.5 eV on average, and was about as often too wide as too narrow.", "r²SCAN+U can choose the wrong magnetic order, or give one to a crystal that really has none."], "values": {"static_permittivity": 12.3, "electronic_permittivity": 2.86, "ionic_permittivity": 9.4, "refractive_index": 1.69, "principal_refractive_indices": [1.552, 1.746, 1.764], "birefringence": 0.211, "reflectance_below_the_gap": 0.066, "electronic_polarisability_Å3_per_formula_unit": 10.3, "static_permittivity_tensor": [[14.9, -2.25, -7.6], [-2.25, 8.83, 2.89], [-7.6, 2.89, 13.0]], "electronic_permittivity_tensor": [[3.07, -0.03, 0.01], [-0.03, 3.08, -0.07], [0.01, -0.07, 2.42]], "born_charges_e": [{"site": "Ca", "mean": 2.54, "tensor": [[2.47, 0.13, 0.03], [-0.2, 2.55, -0.05], [0.02, -0.02, 2.61]]}, {"site": "Cr", "mean": 2.25, "tensor": [[2.59, -0.32, 0.01], [0.08, 2.14, -0.19], [-0.01, -0.21, 2.02]]}, {"site": "C", "mean": 2.36, "tensor": [[3.37, 0.18, 0.01], [-0.24, 3.36, -0.3], [0.1, -0.31, 0.33]]}, {"site": "O1", "mean": -1.6, "tensor": [[-1.76, -0.74, 0.32], [-0.69, -2.15, 0.03], [0.24, -0.02, -0.88]]}, {"site": "O2", "mean": -1.58, "tensor": [[-2.61, 0.17, -0.11], [0.35, -1.24, 0.33], [-0.09, 0.3, -0.89]]}, {"site": "O3", "mean": -1.57, "tensor": [[-1.53, 0.47, -0.24], [0.64, -2.32, 0.06], [-0.26, 0.15, -0.87]]}], "infrared_active_frequencies_cm-1": [49, 150, 170, 185, 229, 265, 290, 366, 396, 705, 734, 845, 1086, 1358, 1464], "permittivity_that_each_adds": [5.81, 0.42, 0.65, 0.3, 0.21, 0.49, 0.26, 0.46, 0.28, 0.01, 0.01, 0.03, 0.01, 0.25, 0.22], "other_optical_frequencies_cm-1": [142, 189, 210, 264, 310, 371, 704, 727, 851, 1086, 1369, 1507], "highest_polar_longitudinal_frequency_cm-1": 1618}, "structure": {"cell": {"a": 4.719, "b": 4.952, "c": 5.954, "alpha": 91.68, "beta": 110.49, "gamma": 117.64}, "sites": [["Ca", "1a", 0, 0, 0], ["Cr", "1g", 0, 0.5, 0.5], ["C", "2i", 0.5014, 0.7264, 0.2636], ["O", "2i", 0.2381, 0.4813, 0.2745], ["O", "2i", 0.234, 0.2949, 0.7341], ["O", "2i", 0.4998, 0.0205, 0.757]], "relaxed_in": "r²SCAN+U (U = 1 eV on Cr)", "starting_structure": "a calculated one from the Alexandria database"}, "ground_state": {"method": "r²SCAN+U", "program": "dft", "energy_above_hull_meV_per_atom": 74, "magnetic_order": "antiferromagnetic"}, "notes_on_the_results": {"notes": ["Of the 9.40 that the ions add to the mean permittivity, 5.81 comes from the vibration at 49 cm⁻¹ (kinetic energy 69% O and 20% Ca). The polar vibrations' mean frequency, weighted by what each adds and taken over inverse squares, is 61 cm⁻¹.", "The lowest optical vibration's kinetic energy is 69% O and 20% Ca, and the highest one's 72% C and 28% O.", "The structure's symmetry forbids piezoelectricity.", "For comparison, the crystal was relaxed again and calculated wholly in PBEsol, with a U of 2.8 eV on Cr. Its volume there is 0.5% smaller. Its gap on the k-mesh is then 2.25 eV. That gives a mean electronic permittivity of 3.22 and a static one of 13.0, with the lowest vibration at 48 cm⁻¹. That relaxation, and any run in PBEsol with phonons or Berry phases, count in this record's times, but not in its values."]}, "run_times": {"this_property": ["r²SCAN+U finite-difference Γ-point phonons with their ground state (20 atoms, 80 k-points, spin-polarised): 6.7 min on 16 vCPUs (Intel Xeon).", "r²SCAN+U single point with Berry-phase polarisation, 31 runs (20 atoms, 120 k-points, spin-polarised): 12 to 65 s each on 16 vCPUs (Intel Xeon), summing to 20 min.", "HSE06 single point (20 atoms, 24 k-points, spin-polarised): 2.9 min on 16 vCPUs (Intel Xeon).", "HSE06 DFPT permittivity and Born charges with their ground state (20 atoms, 24 k-points, further k-points of its own for the field's response, spin-polarised): 4.5 min on 32 vCPUs (Intel Xeon).", "PBEsol+U single point, 4 runs (20 atoms, spin-polarised): from 11 s (24 k-points, light settings) to 21 s (40 k-points) on 4 vCPUs (Intel Xeon), summing to 61 s.", "PBEsol+U single point (20 atoms, 192 k-points, spin-polarised): 26 s on 16 vCPUs (Intel Xeon).", "PBEsol+U search for the lowest filling of the orbitals, 2 runs (20 atoms, 18 k-points, spin-polarised, light settings): 10 s each on 4 vCPUs (Intel Xeon).", "PBEsol+U relaxation (20 atoms, 40 k-points, spin-polarised, 6 steps): 14 s on 16 vCPUs (Intel Xeon).", "PBEsol+U single point with band energies, 3 runs (20 atoms, 192 k-points, spin-polarised): from 22 s (bands at 30 k-points) to 47 s (bands at 173 k-points) on 16 vCPUs (Intel Xeon), summing to 1.7 min.", "PBEsol+U DFPT Γ-point phonons, permittivity and Born charges with their ground state (20 atoms, 80 k-points, further k-points of its own for the field's response, spin-polarised): 87 s on 16 vCPUs (Intel Xeon).", "Together these used 11 vCPU-hours."]}}